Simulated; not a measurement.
{"formula": "V3FeRu", "space_group": "C2/m", "property": "relaxed structure and formation energy", "method": {"name": "r²SCAN", "program": "dft", "known_error": "On magnetic metals in our tests, it missed measured formation enthalpies by 0.08 eV per atom and volumes by 2% on average. Its competing phases and elements may have used any of our builds. Put on one zero, their energies agreed within 0.13 meV per atom in nine of ten, but about one magnetic run in fifty ended in another state."}, "notes": ["A learned potential took the relaxation's first steps, and DFT finished it. No distortion of lower symmetry was looked for, except any that an order of spins or orbitals brings, so the crystal may be unstable against one.", "The hull is built from a list of measured and predicted phases of these elements, in the same method. Most of those were relaxed by a learned potential and then loosely by DFT, which in a few left the potential's cell as it was.", "In our tests the cohesive energies of 22 transition metals missed by 0.4 eV per atom on average, and a compound carries its elements' errors in proportion.", "The states at the Fermi level are averaged over about 0.1 eV.", "A label such as V1 counts that element's sites, in the structure's order.", "The formation energy is relative to bcc V, ferromagnetic bcc Fe and hcp Ru.", "Our list of phases has no other structure of this formula, so none was compared.", "r²SCAN puts the magnetic metals Cr, Fe and Co too low in energy beside many of their compounds, so one that has been made can seem unstable, most of all where that element is among its competing phases. In our tests, the formation energies of CoSb, Co₂P, Zr₂Co, HfCo₂, FeGe, FeSi and Cr₃Si lay about 0.1 to 0.2 eV per atom above measured ones, but those of Pt's alloys with Cr or Fe (CrPt₃, FePt, FePt₃ and Fe₃Pt) lay about as far below.", "r²SCAN can give a metal moments that are too large, or that the real one lacks, and can choose the wrong order."], "caution": "Some of these results are doubtful; see the notes after them.", "values": {"formation_energy_eV_per_atom": -0.194, "energy_above_hull_meV_per_atom": 97, "cohesive_energy_eV_per_atom": 5.19, "band_gap_eV": 0.0, "states_at_fermi_level_per_eV_per_atom": 0.74, "unenhanced_sommerfeld_coefficient_mJ_per_K2_per_mol_of_atoms": 1.74, "density_g_per_cm3": 7.96, "volume_Å3_per_atom": 12.93, "magnetic_order": "ferrimagnetic", "kind_of_order_is_decided_in_this_method": false, "net_moment_μB_per_formula_unit": 1.75, "dimensions_of_bonding": 3, "is_polar": false, "nearest_neighbours_Å": {"V–Fe": 2.51, "V–Ru": 2.53, "V–V": 2.55}, "neighbours": {"V1": "2 Fe at 2.56 Å, 4 Ru at 2.56 Å and 8 V (2 at 2.56, 2 at 2.93 and 4 at 2.97 Å)", "V2": "8 V (2 at 2.56, 4 at 2.57 and 2 at 2.58 Å), 2 Fe at 2.92 Å and 4 Ru at 2.95 Å", "V3": "3 Ru (2 at 2.53 and 1 at 2.95 Å), 4 Fe (1 at 2.55, 1 at 2.58 and 2 at 2.95 Å) and 7 V (4 at 2.55 to 2.58 and 3 at 2.93 to 2.96 Å)", "V4": "3 Fe (2 at 2.51 and 1 at 2.96 Å), 3 Ru (1 at 2.55, 1 at 2.58 and 1 at 2.61 Å) and 8 V (3 at 2.55 to 2.57 and 5 at 2.96 to 3.01 Å)", "Fe": "9 V (5 at 2.51 to 2.58 and 4 at 2.92 to 2.96 Å), 2 Fe at 2.59 Å and 3 Ru (1 at 2.60 and 2 at 2.96 Å)", "Ru": "10 V (7 at 2.53 to 2.61 and 3 at 2.95 Å), 3 Fe (1 at 2.60 and 2 at 2.96 Å) and 1 Ru at 2.99 Å"}, "lowest_mixture_of_other_formulas": [{"formula": "V5Ru2", "space_group": "C2/m", "share_of_atoms": 0.7, "formation_energy_eV_per_atom": -0.361, "structure_is_by_analogy": true}, {"formula": "VFe2", "space_group": "I4/mmm", "share_of_atoms": 0.3, "formation_energy_eV_per_atom": -0.127, "structure_is_by_analogy": true}], "energy_above_that_mixture_meV_per_atom": 97}, "structure": {"cell": {"a": 12.271, "b": 4.158, "c": 5.127, "beta": 98.62}, "sites": [["V", "2a", 0, 0, 0], ["V", "2c", 0, 0, 0.5], ["V", "4i", 0.1995, 0, 0.3948], ["V", "4i", 0.3973, 0, 0.2978], ["Fe", "4i", 0.1974, 0, 0.8967], ["Ru", "4i", 0.3993, 0, 0.7958]], "relaxed_in": "r²SCAN", "before_relaxation": {"source": "a calculated one from the Alexandria database", "space_group": "C2/m", "cell": {"a": 12.266, "b": 4.182, "c": 5.102, "beta": 98.2}, "sites": [["V", "2a", 0, 0, 0], ["V", "2c", 0, 0, 0.5], ["V", "4i", 0.1998, 0, 0.3947], ["V", "4i", 0.3966, 0, 0.2969], ["Fe", "4i", 0.1961, 0, 0.8968], ["Ru", "4i", 0.3992, 0, 0.7967]]}}, "notes_on_the_results": {"notes": ["The magnetic order is undecided, since the lowest states are too close to rank with confidence."]}, "run_times": {"relaxation_and_ground_state": ["The learned potential PET-OMat, first guess at the structure, which DFT may not use (10 atoms): 13 s on 4 vCPUs (AMD EPYC).", "r²SCAN single point (10 atoms, 80 k-points, spin-polarised): 75 s on 4 vCPUs (Intel Xeon).", "r²SCAN single point (10 atoms, 384 k-points, spin-polarised, light settings): 23 s on 16 vCPUs (AMD EPYC).", "r²SCAN relaxation, 5 runs (spin-polarised): from 16 s (10 atoms, 288 k-points, 8 steps) to 41 s (20 atoms, 160 k-points, 7 steps) on 16 vCPUs (AMD EPYC), summing to 2.4 min.", "r²SCAN single point (10 atoms, 384 k-points, light settings): 39 s on 4 vCPUs (Intel Xeon).", "r²SCAN single point, 47 runs (spin-polarised): from 7 s (10 atoms, 384 k-points, light settings) to 42 s (20 atoms, 375 k-points) on 16 vCPUs, summing to 12 min.", "r²SCAN single point with band energies (10 atoms, 750 k-points, bands at 432 k-points, spin-polarised): 29 s on 16 vCPUs (AMD EPYC).", "Together these used 4.1 vCPU-hours."]}}